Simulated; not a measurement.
{"formula": "Pb2MnSnBr8", "space_group": "P2/m", "property": "magnetic ordering temperature, exchange couplings and magnons", "method": {"name": "r²SCAN+U+rVV10 (U = 1.7 eV on Mn) fit to collinear orders' energies, with a classical Monte Carlo", "program": "The DFT code and UppASD 6.0.2", "known_error": "On oxides and fluorides with a U it was mostly too low, and came within a quarter of the measured ordering temperature for 7 of 9 in our first test but only 1 of 11 in a second, where it gave 0.1 to 2 times the measured one, and it was far too high for a ferromagnetic iodide."}, "notes": ["The couplings are from the energies of collinear orders, with the relaxed crystal held. 12 runs were made, in cells of up to 24 atoms. The k-meshes have 12 to 18 points.", "The Curie–Weiss temperature is much rougher than an ordering temperature, and can have the wrong sign where couplings compete.", "With the same couplings, quantum spins S would have mean-field and Curie–Weiss temperatures (S + 1)/S times as large as these classical ones.", "With a U the couplings and magnons may still be too strong. Classical spins order too low, which can hide that in the temperature.", "The values leave out spin–orbit coupling.", "The remaining notes are on the crystal's structure and ground state.", "In our tests on five chlorides and bromides, the gap in r²SCAN with a U was up to 1.5 eV too narrow.", "With spin–orbit coupling a gap in r²SCAN+U+rVV10 is usually too narrow, so it needn't be nearer the real one than the gap without.", "r²SCAN+U+rVV10 can choose the wrong magnetic order, or give one to a crystal that really has none."], "caution": "Some of these results are doubtful; see the notes after them.", "structure": {"cell": {"a": 6.593, "b": 8.618, "c": 6.978, "beta": 90.33}, "sites": [["Pb", "2i", 0, 0.2392, 0], ["Mn", "1g", 0.5, 0, 0.5], ["Sn", "1h", 0.5, 0.5, 0.5], ["Br", "2m", 0.2775, 0, 0.8265], ["Br", "2n", 0.2549, 0.5, 0.8504], ["Br", "4o", 0.2614, 0.2284, 0.3592]], "relaxed_in": "r²SCAN+U+rVV10 (U = 1.7 eV on Mn)", "starting_structure": "a calculated one from the Alexandria database"}, "values": {"neel_temperature_K": null}, "ground_state": {"method": "r²SCAN+U+rVV10", "program": "dft", "energy_above_hull_meV_per_atom": 56, "magnetic_order": "antiferromagnetic"}, "notes_on_the_results": {"notes": ["The fit is too poor for any of the figures below to be given as a value. Such a misfit comes from couplings of more than two spins, from orbitals that are filled differently in different orders, or from longer couplings than could be fitted.", "They are fitted to E = −Σ J e·e over pairs of unit vectors, so a positive J favours parallel spins. There are 3 couplings, out to 8.6 Å, which take in those of longer bonds. Of the couplings, 2 are too small to tell from none, and taken as none. The fit misses the energies by 0.49 meV per spin, where those energies span 1.7 meV per spin. The spins are Mn 5.0 μB, by the orders' net moments.", "The chief couplings in meV, each with the first atom's number of such neighbours and how their spins lie: Mn–Mn −0.50 (2 at 6.59 Å, opposed).", "All of one atom's couplings add up to: Mn +1.01 meV. In such a sum each counts as positive where it favours this order. In the model, parallel spins lie 1.0 meV per spin above this order, with the structure held.", "In the model this order is stable against every small turn, so no spiral, canting or other order lies lower.", "In a classical Monte Carlo (UppASD) it orders at 0.12 K, against 3.9 K in mean field. Its couplings of over a twentieth of the strongest join the spins only into chains. The Monte Carlo's figure then rests on what little holds the order together, and on the shape of the sample that was simulated, so it isn't given as a value. Whether and where the real crystal orders would also depend on quantum fluctuations and on the anisotropy, which is left out. The Curie–Weiss temperature is −3.9 K for these classical spins.", "Magnons, by UppASD's linear spin-wave theory without anisotropy: their band is 0.40 meV wide, and long waves travel at 0.40 km/s in the fastest direction. The long waves' speed in the slowest direction couldn't be settled."]}, "run_times": {"this_property": ["r²SCAN+U+rVV10 single point, 12 runs (24 atoms, spin-polarised): from 10 s (18 k-points) to 22 s (16 k-points) on 16 vCPUs (Intel Xeon), summing to 2.9 min.", "UppASD, classical Heisenberg Monte Carlo temperature scan with the model's ground state and spin waves (2 spins and 2 couplings per cell, supercells of some thousands of spins): 23 s on 16 vCPUs (AMD EPYC).", "Together these used 52 vCPU-minutes."]}}